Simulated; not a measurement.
{"formula": "Ca2Pd4CuAs3", "space_group": "P-4m2", "property": "plasma frequency and Fermi velocity", "method": {"name": "r²SCAN", "program": "The DFT code and BoltzTraP2 26.3.1", "known_error": "In our tests on 28 metals, its plasma frequencies missed the measured ones by 13% in the median and were mostly too high, most of all in the magnets Fe and FeSn, at 1.7 and 2.6 times the measured."}, "notes": ["BoltzTraP2 interpolated the bands from 720 irreducible k-points. The sums over the Fermi surface are at 300 K, without spin–orbit coupling. The plasma frequency is Drude's, unscreened. All electrons are taken to have one mean free path λ, which isn't calculated. Correlations that make electrons heavier are left out."], "structure": {"cell": {"a": 4.266, "c": 10.145}, "sites": [["Ca", "2g", 0, 0.5, 0.2531], ["Pd", "1a", 0, 0, 0], ["Pd", "1b", 0.5, 0.5, 0], ["Pd", "2g", 0, 0.5, 0.6259], ["Cu", "1c", 0.5, 0.5, 0.5], ["As", "1d", 0, 0, 0.5], ["As", "2g", 0, 0.5, 0.8637]], "relaxed_in": "r²SCAN", "starting_structure": "a calculated one from the Alexandria database"}, "values": {"plasma_frequency_eV": 4.0, "rms_fermi_velocity_1e5_m_per_s": 4.92, "resistivity_times_mean_free_path_1e-16_ohm_m2": 15.7, "lowest_plasma_frequency_eV": 3.16, "highest_plasma_frequency_eV": 4.36, "resistivity_times_mean_free_path_along_best_axis_1e-16_ohm_m2": 13.4, "resistivity_times_mean_free_path_along_worst_axis_1e-16_ohm_m2": 23.9}, "ground_state": {"method": "r²SCAN", "program": "dft", "energy_above_hull_meV_per_atom": 58, "magnetic_order": "none"}, "notes_on_the_results": {"notes": ["The plasma frequency is 4.36 eV in the ab plane and 3.16 along c, with a root mean square of 4.00. On their own k-mesh, these sums have 0.47 states per eV and atom at the Fermi level.", "The resistivity times λ is 13.4 × 10⁻¹⁶ Ω m² in the ab plane and 23.9 along c, with a harmonic mean of 15.7."]}, "run_times": {"this_property": ["r²SCAN single point with band energies (10 atoms, 256 k-points, bands at 50 k-points): 26 s on 4 vCPUs (AMD EPYC).", "r²SCAN single point with band energies, 6 runs (10 atoms, 256 k-points): from 18 s (bands at 126 k-points) to 43 s (bands at 720 k-points) on 16 vCPUs (AMD EPYC), summing to 3.2 min.", "BoltzTraP2, band interpolation and Boltzmann transport, 4 runs (10 atoms, 6 bands): from 3 s (50 irreducible k-points) to 8 s (720 irreducible k-points) on 4 vCPUs (AMD EPYC), summing to 18 s.", "Together these used 54 vCPU-minutes."]}}